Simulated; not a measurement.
{"material": "amorphous SiO₂/largely crystalline HfO₂ with an oxide layer of Y", "family": "dipole layers between amorphous silica and largely crystalline hafnia", "design": {"dopant": "Y", "codopant": null, "share": 50}, "added_cations_1e14_per_cm2": {"Y": 7.26}, "method": "Learned potentials made this structure. NEP89 quenched the two films, and PET-MAD relaxed them, and then, with every mass set to 25 u, melted the middle of the stack at 5000 K, held it at 3200 K for 4.5 ps, cooled it to 1400 K in 9 ps and then to 100 K, and relaxed it. r²SCAN at 500 eV (PAW, Γ point, dipole correction) then relaxed it for up to 12 steps, towards 0.12 eV/Å. Atoms tagged 0 stayed where the potentials put them, and those tagged 2 moved as one body. The undoped stacks' and crystalline oxides' values were calculated beforehand in the DFT code, with the same PAW files. A threshold shift is the vacuum step of a blank, which is the same stack with a layer of HfO₂, less this stack's.", "check_against_measurements": "This method missed its check: for six elements, differences between mean shifts were 0.32 V off, where 0.25 was allowed and predicting no change gives 0.44. That supports a large change's direction, and not its size. The other quantities are unchecked. Measured with Y alone, in other stacks: −0.14 V for 0.1 nm of its oxide, and −0.22 V for 0.7 nm (Zheng et al., IEEE Transactions on Electron Devices, 2022).", "limits": "There is no silicon channel, gate metal or fixed charge, and the layer was put at the interface by hand. The potentials have no explicit long-range electrostatics. PET-MAD's energies favour large dipoles more than r²SCAN's do, so it probably exaggerates differences between layers. The slab's free faces can set its gap. The melt's height is fixed by an assumed volume for each oxide, which the added thickness mostly repeats.", "note": "This is one small glass. Its step scatters from glass to glass by 0.6 to 1.2 V, depending on the layer, so only the mean of many is a prediction. A state's shares are as the DFT code divides it among the atoms, and another division would give other shares.", "zero_of_the_shifts": "The blank only adds HfO₂ to HfO₂, which should shift nothing, yet its vacuum step lies 0.26 ± 0.05 V from that of the stack with no layer, for an unknown cause. So the zero of these shifts is unsure by about that much, and those from the blank were mostly more negative than the measured ones.", "threshold_shift_of_all_cells_V": {"mean": -0.468, "standard_error": 0.07, "cells": 128, "mean_from_the_stack_with_no_layer": -0.203}, "r2SCAN": {"vacuum_step_hafnia_less_silica_eV": 0.805, "slab_gap_eV": 2.691, "highest_filled_state_shares": {"Si": 0.0, "O": 0.95, "Hf": 0.05, "Y": 0.0}, "lowest_empty_state_shares": {"Si": 0.37, "O": 0.6, "Hf": 0.0, "Y": 0.03}, "threshold_shift_V": -2.431, "largest_force_left_eV_per_angstrom": 0.053, "dopants": {"Y": {"effective_coordination_number": 5.04, "oxygen_bond_angstrom": 2.265, "share_of_its_oxygens_on_Si": 0.67, "share_of_its_oxygens_on_Hf": 0.44}}, "Si_O_Si_bridges": 38, "oxygens_on_one_Si": 19, "O_O_bonds": 0}, "structure_from_the_learned_potentials": {"cell_angstrom": [10.5, 10.5, 29.0], "elements": "Si Si O O Si O O Si O Si Si Si O O O O Si Si O O O O Si O O O O O Si O Si O O O O O Si O Si O Si O O O O O O O O O Si O Si Si Si Si O Si O O O O O Si Si O O O O O O Si O O O O O O Hf O O O O O Hf O O Hf O Hf O O Hf O O O Hf Hf O Hf Hf O O Hf O O O O Hf Hf O Hf Hf Hf O O O O Hf O O O O O O O Hf O Hf Hf O O Hf O O O O Hf Hf Hf O Hf O O O O O O Y O Y Y Y O O O Y O Y Y O Y O O", "tags": "10011110111001011101001010100101101010011100011111101000111000010011101011221221211222222111112112122221121222212121111222111111212221212121112211111111111111111111", "positions_angstrom": [[5.068, 6.015, 14.775], [10.06, 7.42, 6.131], [2.42, 7.739, 7.27], [3.729, 8.14, 9.588], [8.693, 2.242, 16.332], [0.665, 3.512, 9.27], [4.054, 3.793, 9.906], [6.4, 3.985, 6.678], [6.267, 0.307, 10.717], [3.377, 2.56, 10.844], [8.831, 1.941, 11.218], [7.18, 6.887, 5.825], [9.618, 8.591, 7.183], [4.676, 2.179, 11.802], [2.889, 2.609, 8.194], [0.76, 9.987, 10.096], [0.738, 3.896, 10.859], [7.221, 5.475, 8.978], [6.654, 5.325, 5.735], [0.715, 5.44, 11.185], [2.307, 5.9, 5.474], [6.117, 7.909, 5.094], [3.421, 0.636, 14.683], [0.992, 3.598, 6.668], [2.98, 7.636, 12.289], [8.722, 7.001, 5.265], [9.5, 8.312, 11.03], [6.251, 1.048, 8.242], [8.091, 9.01, 7.548], [4.035, 9.736, 13.911], [3.432, 8.661, 8.12], [2.738, 1.182, 10.22], [10.144, 1.575, 16.21], [0.709, 1.144, 8.115], [8.383, 6.073, 9.885], [4.889, 4.062, 7.247], [8.307, 7.156, 11.242], [2.571, 5.163, 7.948], [4.986, 8.916, 5.719], [0.63, 9.341, 12.736], [1.776, 0.353, 9.164], [9.398, 0.516, 11.835], [0.806, 8.001, 5.227], [0.138, 6.085, 6.892], [6.625, 2.439, 6.097], [4.622, 1.424, 15.426], [8.396, 1.555, 9.692], [6.826, 7.722, 11.321], [9.916, 3.086, 11.468], [5.758, 5.81, 9.366], [3.611, 8.184, 13.664], [2.778, 10.134, 8.113], [10.328, 9.706, 11.398], [1.266, 2.675, 8.003], [3.678, 4.028, 8.314], [6.469, 0.862, 6.617], [2.398, 1.379, 13.714], [6.083, 1.355, 11.93], [6.316, 5.128, 14.224], [7.447, 4.266, 7.877], [7.717, 10.283, 6.561], [4.834, 8.659, 7.326], [3.55, 8.438, 5.033], [7.198, 0.484, 9.413], [1.484, 5.181, 6.722], [7.299, 7.582, 7.311], [2.103, 3.275, 11.531], [7.826, 9.532, 9.042], [5.69, 3.596, 16.544], [5.354, 0.035, 5.692], [7.394, 2.412, 11.89], [2.321, 7.546, 5.655], [0.008, 9.462, 18.21], [3.638, 5.252, 14.784], [3.626, 4.268, 23.916], [6.072, 7.763, 23.964], [7.668, 0.753, 20.25], [6.392, 6.011, 22.152], [7.508, 0.763, 22.432], [3.052, 5.501, 17.691], [3.671, 6.008, 21.956], [2.494, 9.547, 18.385], [2.528, 7.854, 20.325], [8.925, 9.51, 21.955], [7.509, 4.262, 22.438], [8.879, 7.763, 23.912], [3.625, 0.764, 23.907], [2.26, 7.76, 22.433], [6.067, 0.758, 23.957], [1.453, 4.173, 18.448], [4.801, 0.661, 19.263], [2.513, 4.03, 20.238], [8.882, 9.542, 19.773], [0.947, 4.357, 16.519], [8.873, 0.765, 23.908], [5.732, 9.398, 16.422], [9.611, 8.404, 16.684], [10.173, 6.01, 23.541], [8.818, 6.886, 17.815], [2.26, 4.262, 22.438], [4.925, 9.508, 23.535], [6.39, 2.513, 22.149], [1.145, 9.511, 22.154], [5.059, 4.924, 17.844], [9.414, 9.581, 15.095], [6.071, 4.258, 23.967], [10.061, 7.883, 20.185], [8.919, 2.516, 21.955], [4.922, 6.009, 23.543], [2.257, 0.763, 22.436], [3.67, 2.519, 21.957], [8.704, 6.174, 19.727], [7.512, 7.76, 22.437], [3.692, 2.399, 19.891], [1.141, 6.01, 22.146], [2.542, 2.283, 18.201], [0.27, 6.215, 14.539], [7.8, 7.601, 15.645], [8.877, 2.378, 19.821], [8.877, 4.268, 23.913], [3.673, 9.508, 21.951], [1.14, 2.511, 22.146], [2.398, 0.718, 20.316], [4.937, 8.293, 18.628], [5.222, 3.317, 19.043], [0.113, 2.722, 18.868], [1.142, 0.785, 18.669], [8.017, 9.355, 17.855], [10.172, 9.51, 23.542], [1.091, 7.615, 19.015], [0.822, 7.758, 23.963], [0.816, 0.763, 23.965], [4.922, 2.511, 23.542], [5.277, 6.594, 16.315], [0.82, 4.259, 23.964], [8.15, 4.25, 20.228], [3.629, 7.762, 23.906], [3.877, 9.439, 19.851], [10.171, 2.511, 23.54], [6.7, 7.77, 17.606], [6.577, 5.946, 18.566], [1.888, 5.86, 15.788], [6.396, 9.509, 22.144], [8.919, 6.013, 21.955], [0.313, 5.694, 19.184], [7.44, 1.27, 15.758], [8.412, 3.553, 15.361], [10.172, 0.644, 20.022], [0.696, 7.031, 12.582], [5.054, 7.344, 13.742], [7.12, 9.733, 14.844], [8.546, 5.703, 14.675], [4.815, 7.08, 10.963], [8.83, 6.418, 12.582], [7.581, 7.851, 20.221], [2.708, 7.747, 14.923], [5.913, 1.534, 17.576], [6.285, 0.742, 13.374], [0.585, 0.466, 14.536], [6.214, 2.867, 14.612], [2.394, 10.452, 15.808], [3.648, 8.77, 16.698], [1.038, 7.444, 16.93], [8.097, 2.353, 17.879]]}, "structure_after_r2SCAN": {"cell_angstrom": [10.5, 10.5, 29.0], "elements": "Si Si O O Si O O Si O Si Si Si O O O O Si Si O O O O Si O O O O O Si O Si O O O O O Si O Si O Si O O O O O O O O O Si O Si Si Si Si O Si O O O O O Si Si O O O O O O Si O O O O O O Hf O O O O O Hf O O Hf O Hf O O Hf O O O Hf Hf O Hf Hf O O Hf O O O O Hf Hf O Hf Hf Hf O O O O Hf O O O O O O O Hf O Hf Hf O O Hf O O O O Hf Hf Hf O Hf O O O O O O Y O Y Y Y O O O Y O Y Y O Y O O", "tags": "10011110111001011101001010100101101010011100011111101000111000010011101011221221211222222111112112122221121222212121111222111111212221212121112211111111111111111111", "positions_angstrom": [[4.744, 5.549, 14.734], [10.06, 7.42, 6.131], [2.42, 7.739, 7.27], [3.713, 8.122, 9.575], [8.345, 1.791, 16.304], [0.657, 3.476, 9.287], [4.007, 3.775, 9.922], [6.4, 3.985, 6.678], [6.16, 0.205, 10.656], [3.334, 2.517, 10.853], [8.781, 1.791, 11.292], [7.18, 6.887, 5.825], [9.618, 8.591, 7.183], [4.631, 2.097, 11.792], [2.889, 2.609, 8.194], [0.718, 9.903, 10.076], [0.669, 3.802, 10.896], [7.154, 5.412, 9.01], [6.654, 5.325, 5.735], [0.563, 5.331, 11.241], [2.307, 5.9, 5.474], [6.117, 7.909, 5.094], [3.147, 0.185, 14.713], [0.992, 3.598, 6.668], [2.794, 7.368, 12.149], [8.722, 7.001, 5.265], [9.344, 8.228, 10.969], [6.251, 1.048, 8.242], [8.091, 9.01, 7.548], [3.796, 9.295, 13.954], [3.432, 8.661, 8.12], [2.68, 1.155, 10.212], [9.791, 1.124, 16.155], [0.709, 1.144, 8.115], [8.297, 6.009, 9.916], [4.889, 4.062, 7.247], [8.177, 7.085, 11.269], [2.571, 5.163, 7.948], [4.986, 8.916, 5.719], [0.516, 9.089, 12.703], [1.732, 0.308, 9.168], [9.384, 0.362, 11.841], [0.806, 8.001, 5.227], [0.138, 6.085, 6.892], [6.625, 2.439, 6.097], [4.352, 0.936, 15.472], [8.338, 1.495, 9.748], [6.678, 7.612, 11.334], [9.865, 2.947, 11.48], [5.674, 5.736, 9.31], [3.335, 7.778, 13.6], [2.778, 10.134, 8.113], [10.274, 9.536, 11.361], [1.266, 2.675, 8.003], [3.678, 4.028, 8.314], [6.469, 0.862, 6.617], [2.163, 0.976, 13.745], [5.981, 1.16, 11.937], [6.001, 4.68, 14.175], [7.447, 4.266, 7.877], [7.717, 10.283, 6.561], [4.834, 8.659, 7.326], [3.55, 8.438, 5.033], [7.152, 0.437, 9.422], [1.484, 5.181, 6.722], [7.299, 7.582, 7.311], [2.063, 3.225, 11.555], [7.803, 9.506, 9.035], [5.331, 3.15, 16.539], [5.354, 0.035, 5.692], [7.339, 2.162, 12.008], [2.321, 7.546, 5.655], [-0.302, 8.901, 18.165], [3.319, 4.783, 14.706], [3.294, 3.683, 23.852], [5.74, 7.177, 23.9], [7.345, 0.179, 20.168], [6.059, 5.425, 22.088], [7.176, 0.177, 22.368], [2.689, 5.002, 17.645], [3.339, 5.422, 21.891], [2.179, 8.979, 18.314], [2.207, 7.281, 20.25], [8.593, 8.925, 21.891], [7.177, 3.676, 22.374], [8.547, 7.178, 23.848], [3.293, 0.178, 23.843], [1.928, 7.174, 22.369], [5.735, 0.173, 23.892], [1.121, 3.581, 18.387], [4.467, 0.1, 19.2], [2.176, 3.456, 20.161], [8.568, 8.975, 19.725], [0.66, 3.779, 16.437], [8.541, 0.179, 23.844], [5.41, 8.873, 16.379], [9.304, 7.881, 16.625], [9.841, 5.425, 23.477], [8.509, 6.342, 17.717], [1.928, 3.676, 22.374], [4.593, 8.923, 23.471], [6.058, 1.927, 22.085], [0.813, 8.926, 22.09], [4.708, 4.426, 17.867], [9.17, 9.075, 15.022], [5.738, 3.672, 23.903], [9.751, 7.302, 20.12], [8.587, 1.93, 21.891], [4.59, 5.424, 23.479], [1.925, 0.177, 22.372], [3.338, 1.933, 21.893], [8.398, 5.595, 19.648], [7.18, 7.175, 22.373], [3.352, 1.825, 19.839], [0.809, 5.425, 22.082], [2.208, 1.704, 18.142], [-0.074, 5.707, 14.544], [7.478, 7.134, 15.58], [8.558, 1.81, 19.779], [8.545, 3.683, 23.849], [3.341, 8.923, 21.887], [0.808, 1.926, 22.082], [2.076, 0.134, 20.256], [4.597, 7.732, 18.56], [4.865, 2.788, 19.011], [-0.218, 2.147, 18.808], [0.815, 0.208, 18.638], [7.716, 8.828, 17.777], [9.84, 8.924, 23.478], [0.773, 7.028, 18.954], [0.49, 7.173, 23.899], [0.484, 0.177, 23.901], [4.59, 1.926, 23.478], [4.911, 6.111, 16.277], [0.488, 3.673, 23.899], [7.831, 3.682, 20.165], [3.297, 7.176, 23.842], [3.54, 8.877, 19.795], [9.839, 1.926, 23.476], [6.384, 7.258, 17.575], [6.272, 5.408, 18.5], [1.568, 5.307, 15.759], [6.064, 8.924, 22.08], [8.587, 5.427, 21.891], [-0.037, 5.106, 19.091], [7.112, 0.809, 15.728], [8.061, 3.116, 15.356], [9.856, 0.078, 19.991], [0.504, 6.801, 12.767], [4.745, 6.896, 13.722], [6.81, 9.289, 14.839], [8.227, 5.268, 14.619], [4.67, 6.936, 10.949], [8.655, 6.322, 12.6], [7.265, 7.292, 20.115], [2.287, 7.275, 14.721], [5.587, 1.04, 17.569], [6.026, 0.403, 13.315], [0.309, 0.065, 14.548], [5.87, 2.444, 14.64], [2.096, 9.961, 15.783], [3.322, 8.219, 16.636], [0.751, 6.915, 16.86], [7.754, 1.872, 17.846]]}, "run_times": ["melt and quench of 2 cells with the learned potential PET-MAD, 64 runs (164 atoms): 2,638 to 8,267 s each on 4 vCPUs (AMD EPYC, Intel Xeon).", "r²SCAN relaxation, 128 runs (164 atoms): 107 to 719 s each on 16 vCPUs (AMD EPYC, Intel Xeon).", "HSE06 single point, 4 runs (164 atoms): 399 to 619 s each on 16 vCPUs (AMD EPYC, Intel Xeon)."]}